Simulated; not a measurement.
{"formula": "Ag3TeS3", "space_group": "P2_1/m", "property": "relaxed structure and formation energy", "method": {"name": "r²SCAN", "program": "dft", "known_error": "On compounds other than oxides and halides in our tests, it missed measured formation enthalpies by 0.06 eV per atom and volumes by 1.6% on average. Its competing phases and elements may have used any of our builds. Put on one zero, their energies agreed within 0.13 meV per atom in nine of ten, but about one magnetic run in fifty ended in another state."}, "notes": ["A learned potential took the relaxation's first steps, and DFT finished it. No distortion of lower symmetry was looked for, except any that an order of spins or orbitals brings, so the crystal may be unstable against one.", "The values with spin–orbit coupling rest on a further run, with no atom moved. All the others leave it out.", "The hull is built from a list of measured and predicted phases of these elements, in the same method. Most of those were relaxed by a learned potential and then loosely by DFT, which in a few left the potential's cell as it was.", "In our tests the cohesive energies of 22 transition metals missed by 0.4 eV per atom on average, and a compound carries its elements' errors in proportion.", "The states at the Fermi level are averaged over about 0.1 eV.", "A label such as Ag1 counts that element's sites, in the structure's order.", "The formation energy is relative to fcc Ag, trigonal Te and orthorhombic S₈.", "Our list of phases has no other structure of this formula, so none was compared."], "values": {"formation_energy_eV_per_atom": -0.011, "energy_above_hull_meV_per_atom": 87, "cohesive_energy_eV_per_atom": 2.83, "band_gap_eV": 0.0, "states_at_fermi_level_per_eV_per_atom": 0.27, "unenhanced_sommerfeld_coefficient_mJ_per_K2_per_mol_of_atoms": 0.63, "density_g_per_cm3": 5.57, "volume_Å3_per_atom": 23.33, "magnetic_order": "none", "formation_energy_with_spin_orbit_eV_per_atom": -0.01, "band_gap_with_spin_orbit_eV": 0.0, "states_at_fermi_level_with_spin_orbit_per_eV_per_atom": 0.27, "dimensions_of_bonding": 3, "is_polar": false, "nearest_neighbours_Å": {"Ag–S": 2.44, "Te–S": 2.48}, "neighbours": {"Ag1": "4 S (1 at 2.58, 2 at 2.60 and 1 at 2.89 Å) and 1 Ag at 3.10 Å [AgS₄, with angles of 92, 108, 113 and 138°]", "Ag2": "4 S (2 at 2.44 and 2 at 2.50 Å) [AgS₄ square, angles 83 to 97°]", "Ag3": "5 S (3 at 2.59 to 2.60 and 2 at 2.94 to 3.00 Å) and 1 Ag at 3.10 Å", "Te": "2 S at 2.48 Å (92° apart)", "S1": "1 Te at 2.48 Å and 4 Ag (1 at 2.50, 2 at 2.59 and 1 at 3.00 Å)", "S2": "1 Te at 2.48 Å and 4 Ag (3 at 2.60 and 1 at 2.89 Å)", "S3": "5 Ag (4 at 2.44 to 2.58 and 1 at 2.94 Å)"}, "lowest_mixture_of_other_formulas": [{"formula": "Ag2TeS3", "space_group": "Cc", "share_of_atoms": 0.714, "formation_energy_eV_per_atom": -0.09, "structure_is_from": "the Materials Project"}, {"formula": "Ag2S", "space_group": "Cmcm", "share_of_atoms": 0.214, "formation_energy_eV_per_atom": -0.125, "structure_is_from": "the Materials Project"}, {"formula": "Ag2Te", "space_group": "P2_1/c", "share_of_atoms": 0.071, "formation_energy_eV_per_atom": -0.103, "structure_is_from": "our own calculations"}], "energy_above_that_mixture_meV_per_atom": 87}, "structure": {"cell": {"a": 8.118, "b": 4.85, "c": 8.375, "beta": 97.95}, "sites": [["Ag", "2e", 0.0534, 0.25, 0.1748], ["Ag", "2e", 0.1488, 0.25, 0.6069], ["Ag", "2e", 0.6688, 0.25, 0.1023], ["Te", "2e", 0.6152, 0.25, 0.6361], ["S", "2e", 0.3988, 0.25, 0.8183], ["S", "2e", 0.8446, 0.25, 0.8654], ["S", "2e", 0.8841, 0.25, 0.4142]], "relaxed_in": "r²SCAN", "before_relaxation": {"source": "a calculated one from the Alexandria database", "space_group": "P2_1/m", "cell": {"a": 8.201, "b": 4.902, "c": 8.343, "beta": 98.54}, "sites": [["Ag", "2e", 0.0557, 0.25, 0.1757], ["Ag", "2e", 0.143, 0.25, 0.5996], ["Ag", "2e", 0.6672, 0.25, 0.1002], ["Te", "2e", 0.61, 0.25, 0.6267], ["S", "2e", 0.3978, 0.25, 0.8122], ["S", "2e", 0.8402, 0.25, 0.8627], ["S", "2e", 0.8742, 0.25, 0.4076]]}}, "notes_on_the_results": {"notes": ["Through its 4 S, Ag1 shares edges with 3 Ag, and corners with 7 Ag (Ag–S–Ag 90 to 138°). Through its 4 S, Ag2 shares edges with 4 Ag, and corners with 7 Ag (Ag–S–Ag 90 to 173°). Through its 5 S, Ag3 shares edges with 5 Ag, and corners with 6 Ag (Ag–S–Ag 108 to 173°). That count leaves out Te.", "No lower state came from starting with parallel or opposed spins.", "Its electrons could fill whole bands, but these overlap the next by at least 1.06 eV."]}, "run_times": {"relaxation_and_ground_state": ["The learned potential PET-MAD, first guess at the structure, which DFT may not use (14 atoms): 11 s on 4 vCPUs (AMD EPYC).", "r²SCAN single point, 5 runs (14 atoms): from 19 s (120 k-points, light settings) to 24 s (32 k-points, spin-polarised) on 4 vCPUs (AMD EPYC), summing to 1.8 min.", "r²SCAN single point, 9 runs: from 13 s (14 atoms, 120 k-points, spin-polarised, light settings) to 44 s (28 atoms, 60 k-points, spin-polarised, light settings) on 16 vCPUs (AMD EPYC), summing to 3.3 min.", "r²SCAN relaxation, 2 runs (14 atoms, 8 steps): 25 s (120 k-points) and 46 s (280 k-points) on 16 vCPUs (AMD EPYC).", "r²SCAN single point with band energies (14 atoms, 144 k-points, bands at 221 k-points): 18 s on 16 vCPUs (AMD EPYC).", "r²SCAN single point with density of states (14 atoms, 54 k-points, 432-point k-mesh for the density of states): 12 s on 16 vCPUs (AMD EPYC).", "r²SCAN+SOC single point with density of states (14 atoms, 54 k-points, 432-point k-mesh for the density of states): 47 s on 16 vCPUs (AMD EPYC).", "Together these used 1.7 vCPU-hours."]}}